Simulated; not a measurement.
{"compound": "Ru(C17H29)(C13H19)", "formula": "C30H48Ru", "g_per_mol": 509.8, "ligands_with_charges_guessed_from_their_bond_lengths": {"C17H29": "CC(C)(C)c1cc(C(C)(C)C)[c-](C(C)(C)C)c1, bound by 5 C in the start", "C13H19": "C=C(C)[CH-]C1=CCC2CC1C2(C)C, bound by 5 C in the start"}, "crystal": "This packing is hypothetical. The start is the measured structure of Fe(C17H29)(C13H19) (at 100 K, Fecker et al., 2013, doi:10.1021/om301189g; COD 4080019), with its Fe replaced by Ru. A real crystal of the compound, if there is one, may pack or join in another way, which would probably make it less volatile. As it's used here, it's in P2_12_12_1 and is made of molecules, with 4 C30H48Ru in a primitive cell.", "method": "Plane-wave PAW DFT in VASP 6.6.1, at 520 eV, without spin–orbit coupling. rev-vdW-DF2 relaxed the crystal, with its cell and in its starting symmetry unless a mode at Γ proved clearly unstable, and the free molecule. r²SCAN-D4, r²SCAN+rVV10 and, in all but the dearest crystals, PBE0-D4 are single points on those structures. The compound is taken to stay this crystal and to evaporate whole: melting, other crystal forms, the loss of a ligand and decomposition weren't calculated, so a value doesn't show that it can be sublimed. Each molecule is in a cube that keeps it over 9 Å from its images, with a dipole correction. The crystal's k-mesh is 2×1×1 for its energies, in a primitive cell of 9.5×14.8×18.5 Å, and repeats over at least 10.5 Å for its relaxation. PBE0's exact exchange is cut off at 7 Å in both phases. No larger or smaller molecule was tried in the vapour. Its vibrations weren't calculated, so it has no vapour pressure, and the crystal's stability is untested.", "known_errors": ["In a check against measurements, rev-vdW-DF2 met our marks for enthalpies and temperatures, but missed our mark for changes between like compounds. They're mostly halides, carbonyls, cyclopentadienyls and β-diketonates, with no amide or alkoxide. Some vibrations, single points and gases' shapes were redone after its first scores.", "On 69 measured crystals the enthalpy's mean error was 13% in rev-vdW-DF2, 13% in r²SCAN-D4, 19% in r²SCAN+rVV10 and 11% in PBE0-D4, with biases of +8%, +3%, +17% and +3%. Part of that is the measurements', as two of one compound differ by 13% on average, in the 39 that have several. In rev-vdW-DF2 the change between 92 like pairs was off by 14 kJ/mol (81% of its mean size), with the right sign in 40 of the 53 changes of 10 kJ/mol or more.", "On 29, the kelvins at which a measured pressure is reached were off by 8%, 12%, 8% and 12%, in that order of methods, and the pressures by a mean 1.0, 1.6, 1.0 and 1.7 powers of ten. For the 16 metal-organics, hypothetical packings included, log10 of the calculated pressure over the measured one averaged +1.2, +1.9, +0.1 and +2.4, and 9 M(acac)3's entropies of sublimation were 12 to 20% too high, which r²SCAN+rVV10's high enthalpies offset.", "Hypothetical packings were off by 24% in 25 enthalpies and 15% in 6 temperatures, in rev-vdW-DF2. The worst temperature, ZrBr4's, was off by -44%.", "A second DFT program, our DFT code, repeated 44 early crystals' static energies on the same structures. It differed by a mean 1.5% in r²SCAN+rVV10, but was always lower in rev-vdW-DF2: by 4 to 7% for compounds with carbon, and by up to 18% for halides.", "In small crystals, 680 eV (six tested) or finer grids (five) moved the static energies by 0.6% at most. Another 3 Å on the least vacuum and the mesh's least repeat (eleven) moved them by up to 0.3%, or 2% in SbI3. A larger cell for the vibrations moved six crystals' entropies by up to 1.6%, and their lowest optical modes by up to 7%, but in 39 whose first cell had forces of over 0.04 eV/Å it moved the entropy by up to 6%, and in 17 of those a low mode by 10 to 58%. ", "For a random 30 early molecules of over 35 atoms, a longer search of the gas's shapes, from another seed, gained at most 0.6 kJ/mol (0.3% of the static energy). "], "spin": {"net_unpaired_electrons": "0", "about": "No other spin of the crystal's own molecule was calculated."}, "sublimation": [{"change": "Ru(C17H29)(C13H19), crystal → Ru(C17H29)(C13H19), gas", "static_energy_kJ_per_mol": {"rev-vdW-DF2": 142.3, "r²SCAN-D4": 119.2, "r²SCAN+rVV10": 144.8, "PBE0-D4": 112.8, "range": "32.0 kJ/mol, 25% of their mean size"}, "enthalpy_at_298_K_kJ_per_mol_guessed_as_2RT_less": {"rev-vdW-DF2": 137.3, "r²SCAN-D4": 114.2, "r²SCAN+rVV10": 139.8, "PBE0-D4": 107.8, "range": "32.0 kJ/mol, 26% of their mean size"}}], "parts_of_the_first_static_energy_kJ_per_mol": {"parting_the_rigid_molecules_in_rev-vdW-DF2": 145.4, "their_relaxing_in_the_gas_in_rev-vdW-DF2": -3.2, "the_D4_term_of_r²SCAN-D4": 92.9, "the_D4_term_of_PBE0-D4": 139.3}, "in_rev-vdW-DF2": {"mean_bonds_Å": {"relaxed_crystal": {"Ru–C": 2.217}, "gas": {"Ru–C": 2.218}}, "crystal": {"density_g_per_cm3": 1.296, "short_contacts_between_molecules_Å": {"H···H": 2.09, "C···H": 2.66, "C···C": 3.48}, "space_group": "P2_12_12_1", "hall_symbol": "P 2ac 2ab", "cell_Å_and_degrees": [9.52, 14.814, 18.525, 90.0, 90.0, 90.0], "fractional_sites": "Ru 0.2732 0.3502 0.2427; C 0.0653 0.2096 0.4666; C 0.2620 0.1053 0.4934; C 0.7496 0.3244 0.1886; C 0.6408 0.2655 0.3029; C 0.6598 0.4312 0.2827; C 0.2647 0.5538 0.1039; C 0.0956 0.4431 0.0549; C 0.3421 0.4529 0.0053; C 0.0569 0.2266 0.1133; C 0.2332 0.2225 0.0115; C 0.2601 0.1230 0.1168; C 0.2900 0.5499 0.3189; C 0.3342 0.1394 0.3453; C 0.0861 0.1615 0.3073; C 0.1805 0.1112 0.3609; C 0.3051 0.2230 0.3935; C 0.1936 0.1631 0.4346; C 0.6339 0.3402 0.2457; C 0.2510 0.4568 0.0743; C 0.2137 0.2186 0.0941; C 0.1031 0.4461 0.2646; C 0.1163 0.2633 0.3049; C 0.2675 0.3867 0.3575; C 0.4290 0.4155 0.1725; C 0.4173 0.2625 0.1815; C 0.2163 0.4599 0.3144; C 0.2268 0.2943 0.3510; C 0.4949 0.3395 0.2056; C 0.3142 0.3876 0.1269; C 0.3048 0.2895 0.1329; H 0.9941 0.1591 0.4908; H 0.0049 0.2491 0.4271; H 0.0982 0.2561 0.5102; H 0.2897 0.1473 0.5406; H 0.3584 0.0711 0.4754; H 0.1880 0.0528 0.5121; H 0.7354 0.2589 0.1613; H 0.8546 0.3250 0.2138; H 0.7470 0.3777 0.1470; H 0.5645 0.2784 0.3464; H 0.7469 0.2628 0.3269; H 0.6178 0.1987 0.2799; H 0.6639 0.4872 0.2436; H 0.7612 0.4300 0.3115; H 0.5766 0.4459 0.3224; H 0.2125 0.5616 0.1564; H 0.2150 0.6010 0.0656; H 0.3748 0.5750 0.1096; H 0.0767 0.3809 0.0243; H 0.0602 0.4998 0.0207; H 0.0297 0.4419 0.1038; H 0.4539 0.4623 0.0190; H 0.3115 0.5071 0.9676; H 0.3317 0.3878 0.9775; H 0.0127 0.2926 0.0993; H 0.0415 0.2172 0.1715; H 0.9973 0.1743 0.0841; H 0.3453 0.2191 0.9970; H 0.1798 0.1642 0.9864; H 0.1885 0.2836 0.9869; H 0.1904 0.0730 0.0912; H 0.2532 0.1132 0.1756; H 0.3686 0.1083 0.0995; H 0.2958 0.5817 0.2654; H 0.3973 0.5443 0.3408; H 0.2299 0.5962 0.3540; H 0.3619 0.1533 0.2889; H 0.4117 0.0937 0.3695; H 0.0962 0.1292 0.2538; H 0.9746 0.1527 0.3227; H 0.1548 0.0386 0.3635; H 0.3918 0.2516 0.4253; H 0.0056 0.4138 0.2816; H 0.0841 0.5021 0.2272; H 0.0195 0.3021 0.3017; H 0.3596 0.4004 0.3915; H 0.4621 0.4851 0.1802; H 0.4440 0.1930 0.1941"}, "gas": {"Ru(C17H29)(C13H19)": {"search": "The learned potential OrbMol-v2 relaxed 32 shaken starts, with any groups turned, and no other isomer tried. DFT relaxed the shape that it has in the crystal's start, and the potential's lowest. They ended within 0.3 kJ/mol.", "ligand_atoms_at_bonding_distance": "Ru has 10 C", "dipole_D": 1.14, "structure_Å": "Ru 0.316 -0.130 0.415; C 4.051 1.710 -2.465; C 2.768 3.586 -3.459; C -3.593 2.241 1.381; C -1.831 3.152 -0.155; C -1.328 2.854 2.273; C -0.677 -2.345 3.536; C -0.516 -3.918 1.639; C -2.762 -3.075 2.425; C -0.335 -3.102 -1.665; C -2.792 -3.286 -1.107; C -1.993 -1.558 -2.667; C 1.932 0.629 3.187; C 0.501 2.063 -2.575; C 1.664 -0.120 -2.839; C 1.581 1.310 -3.389; C 1.618 2.331 -1.529; C 2.649 2.248 -2.727; C -2.079 2.262 1.070; C -1.285 -2.695 2.160; C -1.624 -2.311 -1.370; C 2.034 -1.137 1.323; C 1.807 -0.159 -1.310; C 1.973 1.282 0.753; C -1.390 -0.156 1.812; C -1.698 0.115 -0.425; C 2.006 0.237 1.730; C 1.815 1.112 -0.654; C -1.660 0.827 0.813; C -1.294 -1.471 1.229; C -1.474 -1.307 -0.211; H 4.587 1.571 -3.420; H 4.054 0.752 -1.930; H 4.632 2.431 -1.865; H 3.339 4.307 -2.850; H 1.795 4.042 -3.692; H 3.311 3.453 -4.410; H -4.160 1.825 0.533; H -3.960 3.261 1.578; H -3.803 1.621 2.267; H -0.760 3.188 -0.402; H -2.175 4.178 0.051; H -2.378 2.789 -1.040; H -1.502 2.271 3.191; H -1.670 3.884 2.462; H -0.245 2.876 2.079; H 0.357 -1.987 3.446; H -0.670 -3.249 4.163; H -1.264 -1.585 4.071; H -0.989 -4.372 0.762; H -0.485 -4.689 2.426; H 0.519 -3.650 1.378; H -3.301 -2.224 2.871; H -2.810 -3.920 3.132; H -3.290 -3.365 1.508; H 0.018 -3.673 -0.801; H 0.473 -2.417 -1.954; H -0.515 -3.810 -2.493; H -3.709 -2.736 -0.840; H -2.998 -3.868 -2.021; H -2.575 -4.002 -0.306; H -2.057 -2.281 -3.495; H -1.238 -0.806 -2.937; H -2.969 -1.056 -2.581; H 1.428 -0.145 3.782; H 1.404 1.583 3.336; H 2.953 0.738 3.594; H -0.350 1.471 -2.223; H 0.141 2.981 -3.058; H 0.784 -0.685 -3.190; H 2.538 -0.638 -3.275; H 1.520 1.318 -4.491; H 1.587 3.266 -0.943; H 2.757 -1.495 0.589; H 1.873 -1.861 2.128; H 2.517 -0.922 -0.999; H 1.887 2.309 1.128; H -1.292 0.055 2.874; H -1.936 0.562 -1.385"}}}, "run_times": ["r²SCAN single point on a molecule, to choose its spin, in VASP (79 atoms): 71 s on 32 vCPUs (AMD EPYC).", "rev-vdW-DF2 relaxation of a crystal and its cell in VASP (316 atoms): 3,737 s on 32 vCPUs (AMD EPYC).", "single points on a crystal, up to r²SCAN+rVV10, in VASP (316 atoms): 1,148 s on 32 vCPUs (AMD EPYC).", "single points on a crystal, up to PBE0, in VASP (316 atoms): 3,291 s on 32 vCPUs (AMD EPYC).", "rev-vdW-DF2 single point on a molecule in its crystal's shape, in VASP (79 atoms): 144 s on 32 vCPUs (AMD EPYC).", "a search of a molecule's shapes, with the learned potential OrbMol-v2 (79 atoms): 356 s on 8 vCPUs (AMD EPYC).", "rev-vdW-DF2 relaxation of a molecule in VASP, 2 runs (79 atoms): 1,100 to 1,321 s each on 32 vCPUs (AMD EPYC).", "single points on a molecule, up to r²SCAN+rVV10, in VASP (79 atoms): 538 s on 32 vCPUs (AMD EPYC).", "single points on a molecule, up to PBE0, in VASP (79 atoms): 374 s on 32 vCPUs (AMD EPYC)."]}